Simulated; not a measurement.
{"film": "amorphous Ga–Zn oxide (Ga:Zn = 5:1)", "defect": "an oxygen vacancy", "method": "Plane-wave PAW DFT in VASP 6.6.1, with the potentials In_d, Ga_d_GW, Zn, O and H, at 450 eV, in a periodic amorphous cell of about 72 metal atoms, made self-consistent at the one k-point (¼, ¼, ¼). Each run begins with a rough one in PBEsol, which in a charged cell gives a BRMIX warning, as it starts from neutral atoms. Every run is a single point at a structure that r²SCAN relaxed in our DFT code, in a cell that a learned potential had quenched. A defect's structure is a minimum from a search about one site. It needn't be the lowest there, nor its charge the stable one. The cell has one defect for about 100 O, and a uniform background cancels any charge. Its O are matched to the perfect film's by the least movement, which also names any vacant site, and a distance from the defect is from the nearest of that site and its H. r²SCAN and LAK are meta-GGAs, and HSE06 is a screened hybrid. A shift is a core electron's binding energy, as XPS sees it, less its element's mean in the perfect cell. An initial-state shift has no hole, and is that of the depth of r²SCAN's 1s level, for the metals too. A shift with the hole comes from the cost in total energy of taking an electron from one atom's O 1s, In 3d, Ga 2p or Zn 2p shell and out of the cell, while the valence electrons relax, without spin, and the atoms and the other core electrons are held. That cost less the 1s level's depth is set against its mean over eight O, or two atoms of that metal, drawn at random from the perfect cell, and the difference is added to the initial-state shift. A defect's cell is aligned with the perfect one on the levels of the half of the atoms that lie furthest from the defect. The atoms described are any hydroxyl's O, the nearest metal to any H on metal and, where electrons are trapped, the nearby metal or pair of metals whose spheres gain most s electrons in r²SCAN. Beside an H, those must also match the metals that hold the electrons in our DFT code. If that leaves no O or no metal, the most changed one is added, which is that within 4 Å whose 1s level the defect moves most, up or down. In, Ga and Zn count as bonded to O within 2.65, 2.35 and 2.5 Å, and to H within 2.45, 2.2 and 2.25, and H to O within 1.3.", "film's_making": "The film is modelled by 8 cubic, periodic and stoichiometric cells of 174 atoms, with no surface and no hydrogen of their own. A learned potential cooled each from a melt, at 10 K/ps from 1,900 to 700 K, at no pressure. r²SCAN relaxed the cells to zero pressure, though a cube keeps a shear stress of about 1 GPa, and aged them: it put a vacancy (neutral, and +2) or a proton at each O, or a hydride beside each metal atom, relaxed, undid that and relaxed again, and kept any form that was over 0.04 eV lower with no O–O or metal–metal bond. A wider search can still find lower ones. A sputtered or ALD film isn't made so, and its structure may differ.", "known_errors": "An initial-state shift can have the wrong sign beside a defect: in our first 450 or so defects, r²SCAN's hole added 0.4 to 1.0 eV at a hydroxyl, and took 0.3 to 1.0 eV from a metal with trapped electrons, 0.2 ± 0.1 from a hydride's metal and 0.1 ± 0.2 from an O beside a vacancy. Beside a charged defect that was alone, with no free carriers, the shifts would be roughly 0.2 eV higher for each positive charge and lower for each negative one, which can be 100% of them, and that isn't added. The few drawn atoms leave the zero of the shifts with a hole unsure by about 0.04 eV, or 8% of a shift of 0.5 eV. In five defects' cells, a cutoff of 600 eV or four k-points moved r²SCAN's shifts by at most 0.01 eV, or 2% of their mean size. Between gases, such shifts were within about 5% of those of PySCF with all electrons, though each metal had only two or three gases. No larger cell was tried, and no second code has repeated a film.", "lab_check": "Against hydroxyls' measured O 1s shifts in eight crystalline hydroxides and oxyhydroxides, r²SCAN's were 14% (0.16 eV) off on average, mostly too small, which passes our bar of 25%. LAK's and HSE06's were 12% off. In amorphous InGaZnO₄, ZnGa₂O₄ and ZnAl₂O₄, seven separations of O 1s from a metal's line, less the same in that metal's own oxide, were 92% (0.23 eV) off in r²SCAN, which misses that bar, though the sources themselves scatter by 0.1 to 0.3 eV. The shifts of metal–metal bonds in GaSe and InSe had the right sign and were 33% too small, but are too few for a test. No shift at a vacancy or a hydride was checked.", "series": "XPS shifts: oxygen vacancies in amorphous Ga–Zn oxide (Ga:Zn = 5:1)", "cell": {"name": "cell 4, site 130", "atoms_with_no_defect": "Ga60 Zn12 O102", "side_Å": 12.78, "film's_density_g/cm³": 5.2}, "charge": "0", "metals_about_the_vacant_site_in_the_perfect_film": "Ga3", "atoms_within_4_Å_of_the_defect_or_described_below,_by_their_numbers_in_this_cell,_xyz_in_Å": "the vacant site: 0.00 0.00 0.00; Ga 3: 0.45 -0.89 1.08; Ga 55: -1.03 1.11 0.65; O 90: -1.44 0.75 -1.28; Ga 44: -0.13 -0.04 -2.27; O 166: 1.50 -0.64 -1.62; O 144: 0.19 2.45 1.36; O 111: 1.84 -0.11 2.16; O 130: 1.41 -2.51 0.41; O 117: -0.69 -2.22 1.89; O 150: -2.35 0.96 2.04; Ga 34: 1.44 1.68 2.59; Ga 21: 2.94 0.59 -1.65; O 76: -2.32 2.55 0.14; O 74: -1.12 -1.39 -3.00; Ga 38: 2.09 -2.49 -1.34; Zn 63: 1.38 3.24 -0.20; O 107: 2.18 2.23 -1.68; Ga 27: -3.31 0.87 -1.46; O 86: 0.65 0.89 -3.73; O 131: 2.81 2.39 1.42", "atoms": [{"line": "O 1s of atom 117", "is": "the most changed O within 4 Å", "neighbours_(and_how_many_O_each_metal_has)": "Ga at 1.83 Å (4 O), Ga at 1.89 Å (5 O), Ga at 1.93 Å (3 O)", "from_the_defect_Å": 3.0, "in_the_perfect_film": "Ga at 1.85 Å (4 O), Ga at 1.87 Å (4 O), Ga at 1.91 Å (4 O)", "moved_from_there_Å": 0.12, "initial-state_shift_in_r²SCAN_eV": -0.09, "of_which_the_change_from_the_perfect_film_eV": -0.46, "shift_with_the_hole_eV": {"r²SCAN": -0.15, "LAK": -0.16, "HSE06": -0.15}}, {"line": "Ga 2p of atom 3", "is": "a metal with a share of the trapped electrons", "neighbours": "O at 1.92, 1.93 and 1.99 Å; nearest metal Ga at 2.53 Å", "from_the_defect_Å": 1.47, "in_the_perfect_film": "O at 1.81, 1.84, 1.85 and 1.87 Å; nearest metal Zn at 2.98 Å", "moved_from_there_Å": 0.38, "s_electrons_gained_in_r²SCAN": 0.13, "initial-state_shift_in_r²SCAN_eV": -0.02, "of_which_the_change_from_the_perfect_film_eV": -0.04, "shift_with_the_hole_eV": {"r²SCAN": -0.48, "LAK": -0.48, "HSE06": -0.53}}, {"line": "Ga 2p of atom 55", "is": "a metal with a share of the trapped electrons", "neighbours": "O at 1.92, 1.95, 2.00 and 2.01 Å; nearest metal Ga at 2.53 Å", "from_the_defect_Å": 1.65, "in_the_perfect_film": "O at 1.87, 1.88, 1.91, 1.92 and 2.03 Å; nearest metal Ga at 2.81 Å", "moved_from_there_Å": 0.35, "s_electrons_gained_in_r²SCAN": 0.06, "initial-state_shift_in_r²SCAN_eV": -0.11, "of_which_the_change_from_the_perfect_film_eV": 0.15, "shift_with_the_hole_eV": {"r²SCAN": -0.56, "LAK": -0.57, "HSE06": -0.61}}], "other_atoms_within_4_Å": {"columns": "the atom (and its neighbours), its distance from the defect in Å, its initial-state shift in r²SCAN, and the change in that from the perfect film, in eV", "rows": ["O 90 (Ga3) 2.07 0.19 0.41", "Ga 44 (4 O, was 5 O) 2.28 0.22 0.26", "O 166 (Ga3) 2.30 0.42 0.39", "O 144 (Ga2Zn2) 2.81 0.13 0.01", "O 111 (Ga2Zn) 2.84 -0.11 -0.28", "O 130 (Ga4, was Ga3) 2.91 0.24 -0.01", "O 150 (Ga3) 3.25 -0.68 -0.10", "Ga 34 (5 O) 3.41 0.01 -0.09", "Ga 21 (4 O) 3.42 0.08 0.08", "O 76 (Ga3) 3.45 -0.60 -0.02", "O 74 (Ga2Zn) 3.49 -0.07 0.10", "Ga 38 (5 O) 3.51 0.21 0.15", "Zn 63 (5 O) 3.53 -0.31 -0.05", "O 107 (GaZn2) 3.55 -0.32 0.04", "Ga 27 (4 O) 3.72 -0.10 0.19", "O 86 (Ga2Zn2) 3.89 0.67 0.32", "O 131 (Ga3Zn) 3.95 -0.11 -0.05"]}, "initial-state_shifts_in_r²SCAN_of_the_cell's_101_O": {"mean_change_from_the_perfect_film_of_the_12_within_4_Å_eV": 0.03, "greatest_eV": {"here": 0.92, "at_the_same_sites_in_the_perfect_film": 0.96}, "number_over_+0.8_eV": {"here": 2, "at_the_same_sites_in_the_perfect_film": 2}}, "mean_seconds_for_one_hole_on_16_vCPUs,_with_the_last_two_starting_from_r²SCAN's_orbitals": {"the start in PBEsol": 258, "r²SCAN": 321, "LAK": 341, "HSE06": 3076}, "run_times": ["r²SCAN ground state, with core levels and field gradients, in VASP, 2 runs (173 to 174 atoms): 527 to 620 s each on 16 vCPUs (AMD EPYC, Intel Xeon).", "single points with a core hole in r²SCAN, then LAK, then HSE06, in VASP, 3 runs (173 atoms): 3,686 to 4,445 s each on 16 vCPUs (AMD EPYC, Intel Xeon).", "LAK ground state, with core levels and field gradients, in VASP (173 atoms): 451 s on 16 vCPUs (Intel Xeon).", "HSE06 ground state, with core levels and field gradients, in VASP (173 atoms): 3,505 s on 16 vCPUs (AMD EPYC)."]}